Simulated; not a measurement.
{"property": "capture of carriers at a defect's level", "host": "4H-SiC", "formula": "SiC", "space_group": "P6_3mc", "defect": "Cl on a site of C next to a vacancy of C", "symbol": "Cl_C–v_C", "level": "(+3/+2)", "lies_on": "the quasi-cubic site of C and the quasi-cubic site of C", "series": ["Capture at the levels of Cl_C–v_C in 4H-SiC", "Capture at the (+3/+2) level of Cl_C in 4H-SiC, alone and with a neighbouring defect", "Capture at the (+3/+2) level of v_C in 4H-SiC, alone and with a neighbouring defect"], "method": "Every value is calculated by DFT, and not measured, in our plane-wave PAW DFT code. Each is under its method's name: the screened hybrid HSE06; DD-r²SCAN, which is r²SCAN with a share of 1/ε∞ = 0.151 of unscreened exact exchange; the middle-range hybrid HISS; or plain r²SCAN, whose gap is too narrow. The cell has 160 sites, on r²SCAN's lattice, with a shifted 2×2×2 k-mesh and smooth cutoffs centred on 390 eV (HSE06, DD-r²SCAN, HISS and r²SCAN). Each charge's start came from a search of many sites, shapes and spins in r²SCAN and HSE06, on an earlier build. HSE06 relaxed those starts. To find two states that a downhill path joins, one charge's structure is then given the other charge and relaxed. Each method relaxed both states at those spins, and followed each along the line through the minima, with closed shells kept unpolarised. Lower electronic states were searched for at both minima's structures, and not at the other points. The points take a looser SCF tolerance than the default, which moved a test's energy by under 0.2 meV. Where the carrier leaves its orbital on the defect, the difference of the two curves is extended as a straight line. Levels have Kumagai and Oba's correction (Phys. Rev. B 89, 195205), and count from that method's own band edges. The ions beyond the cell are added, as a second vibration that a point charge displaces, to the relaxation energies, Huang–Rhys factors, light, barriers and cross-sections. Cross-sections follow Alkauskas, Yan and Van de Walle (Phys. Rev. B 90, 075202), on each method's anharmonic curves. All take HSE06's electron–phonon coupling with the bands within 26 meV of the edge, uncorrected for the cell's charge, and a point charge's Sommerfeld factor at HSE06's harmonic mean mass. That analysis is by our own code. There is no spin–orbit coupling, dispersion term, vibrational entropy or narrowing of the gap by vibrations.", "lab_check": {"result": "This kind missed most of the marks that were set before it was compared with measurements. Only its levels passed. The figures are HSE06's, mostly for Si, Ge and GaN, and no gate oxide or silicon nitride was checked.", "levels": "Passed in HSE06 and DD-r²SCAN, and missed in the other two. 55 of 57 were found, and missed by 0.13 eV on average (10% of the gap), and by up to 0.67. DD-r²SCAN's missed by 0.13, HISS's by 0.18 and r²SCAN's by 0.28. Differences within a host missed by 0.14 eV, which is 90% of their mean size, though those over 0.2 eV had the right sign in 93% of pairs. The only three in oxides (Ga₂O₃ and ZnO) were all about 0.4 eV too shallow (34 to 71% of their depth). HSE06's gaps of GaN and AlN are 8% too narrow, and the other hybrids' 5 to 16% too wide. Oxides' gaps may be further off.", "relaxation_energies": "Missed. 20 were too large by 0.17 eV on average (53% of the measured mean), as an offset and not a factor, and the other hybrids' were larger still. In GaN about 0.07 eV of that comes from how the measured ones are defined. Changes within a host were good to 28%, and those over 0.1 eV had the right sign in 96% of pairs. Ten phonon energies were 37% too low, largely as they leave out the ions beyond the cell.", "light": "Missed. All 16 energies were too low, by 0.45 eV on average (17%; DD-r²SCAN's missed by 12% and HISS's by 11%) and by up to 1.3 in ZnO, though changes over 0.2 eV within a host all had the right sign. Ten widths in GaN were within 11% on average, but their order was unreliable.", "cross_sections": "Missed badly. 30 of 44 got a value. The 16 that release under three times their relaxation energy were off by a median factor of 10, and by up to 10⁵. The other 14 were off by a median factor of about 6,000, and by up to 10¹⁰ or more, nearly all too low, as were all 7 at attractive centres.", "barriers": "Missed. The cross-sections' own had a value for only 11, which missed by 0.02 eV on average, or as much as their size. Of the 16 classical barriers on the curves, 8 were under 0.1 eV, and the rest were 0.12 to 2.3 eV. So a high barrier or a small cross-section here doesn't show that the real capture is slow."}, "known_error": "A random sample, of 69 levels of 25 defects, was repeated in HSE06 in a cell about twice as large, at one k-point. In gaps over 2 eV the levels moved by 0.3% of the gap on average, the relaxation energies by 1.5% of their mean and the barriers by 5% of theirs. In narrower gaps those were 1.3%, 7% and 27%, the last mostly in a few cases. Cross-sections typically moved under twofold, but at worst by over 10⁵ (in Ge). By the later, fuller set of those repeats, about one in nine distances between the minima, and one in seven Huang–Rhys factors, moved by 10% or more. Searching 26 crossings in all coordinates changed their barriers by about 20% of their mean, and lowered 5 by over 0.1 eV. In a small cell, VASP's HSE06 repeated 172 sums of the two relaxation energies to 0.3% of their mean in the wider gaps, and to 0.5% in the narrower. In one more it ended in another electronic state, and was 55% higher. A barrier that rests on an extended curve is rough. Searching 61 defects again, with three times the random moves, found a lower state at 7 of their 183 stable charges (4%).", "definitions": "Q is the mass-weighted distance along the straight line from the higher charge's minimum (x = 0) to the lower's (x = 1). A charge's relaxation energy is its energy at the other's structure above its own minimum. Its phonon energy is from the cell's curvature along Q about that minimum, and its Huang–Rhys factor counts the phonons in its relaxation. A barrier on the curves is the least classical energy at which the two states meet, with the carrier at its band's edge. Tunnelling or a crossing off the line can make a real activation energy far lower, and a repulsive centre's field adds to it. Marcus's is (released − λ)²/4λ, for the mean relaxation energy λ, where the two are within twofold. A capture is inverted if it releases more than the final charge's relaxation energy. Light's energies are vertical ones, between the level and that band's edge. They're given where they lie in the gap and both charges keep the carrier on the defect, and don't show that it glows. A width is at half height, for a Gaussian. It takes one vibration along the line for all those in the cell, and so is narrower than they would give wherever soft and stiff ones both take part. A cross-section is for direct capture by many phonons alone, into one final structure, and is the coefficient over √(3kT/m), with the density-of-states mass. It leaves out capture through excited or hydrogen-like states, other vibrations, Auger capture and light, so a real one can be far larger. The carrier is taken to be in its band, though many oxides trap holes by themselves. A host's atom between the sites, with an empty site beside it, has sometimes just swung aside by about 1 Å, with its bonds whole. A small v is a vacancy.", "notes_with_values_in_HSE06_unless_they_name_another_method": ["Some of these results are doubtful; see the notes after them."], "band_gap_eV": {"HSE06": 3.14, "DD-r²SCAN": 3.5, "HISS": 3.68, "r²SCAN": 2.61}, "level_above_valence_band_eV": {"HSE06": 0.98, "DD-r²SCAN": 1.05, "HISS": 1.28, "r²SCAN": 0.55}, "distance_between_the_minima_u½Å": {"HSE06": 1.82, "DD-r²SCAN": 1.82, "HISS": 1.85, "r²SCAN": 1.81}, "longest_move_of_an_atom_Å": {"HSE06": 0.25, "DD-r²SCAN": 0.25, "HISS": 0.26, "r²SCAN": 0.26}, "part_of_each_relaxation_energy_from_ions_beyond_the_cell_eV": 0.09, "states": [{"charge": 3, "net_spin_μB": 0, "structure_in_HSE06": "One Cl lies on a 4-fold site of C, with 4 Si at 2.24 to 2.62 Å. A 4-fold site of C is empty, 3.08 Å from the Cl. Of the host's other atoms, these have drawn together: Si–Si from 3.08 to 2.33 Å.", "relaxation_energy_eV": {"HSE06": 0.58, "DD-r²SCAN": 0.59, "HISS": 0.65, "r²SCAN": 0.53}, "phonon_energy_meV": {"HSE06": 35, "DD-r²SCAN": 35, "HISS": 37, "r²SCAN": 34}, "Huang_Rhys_factor": {"HSE06": 15.0, "DD-r²SCAN": 15.0, "HISS": 16.0, "r²SCAN": 14.0}}, {"charge": 2, "net_spin_μB": 1, "structure_in_HSE06": "One Cl lies on a 4-fold site of C, with 4 Si at 2.23 to 2.60 Å. A 4-fold site of C is empty, 3.10 Å from the Cl. Of the host's other atoms, these have drawn together: Si–Si from 3.08 to 2.30 Å.", "relaxation_energy_eV": {"HSE06": 0.63, "DD-r²SCAN": 0.64, "HISS": 0.68, "r²SCAN": 0.6}, "phonon_energy_meV": {"HSE06": 39, "DD-r²SCAN": 39, "HISS": 40, "r²SCAN": 38}, "Huang_Rhys_factor": {"HSE06": 14.0, "DD-r²SCAN": 15.0, "HISS": 15.0, "r²SCAN": 14.0}}], "electron_capture": {"reaction": "Cl_C–v_C(+3) + e⁻ → Cl_C–v_C(+2)", "centre": "attractive", "energy_released_eV": {"HSE06": 2.16, "DD-r²SCAN": 2.45, "HISS": 2.4, "r²SCAN": 2.06}, "barrier_rests_on_an_extended_curve_in": "HSE06, DD-r²SCAN, HISS and r²SCAN", "Marcus's_barrier_eV": {"HSE06": 1.0, "DD-r²SCAN": 1.39, "HISS": 1.14, "r²SCAN": 1.0}, "emitted_light_eV": {"HSE06": 1.53, "DD-r²SCAN": 1.82, "HISS": 1.72, "r²SCAN": 1.46}, "its_width_at_0_K_eV": {"HSE06": 0.4, "DD-r²SCAN": 0.4, "HISS": 0.41, "r²SCAN": 0.39}, "absorbed_light_that_frees_the_carrier_eV": {"HSE06": 2.74, "DD-r²SCAN": 3.04, "HISS": 3.05, "r²SCAN": 2.59}, "doubts_on_the_cross_section": "In HSE06 the capture releases over three times its relaxation energy, where one vibration gives far too little, and other routes usually take over. An attractive centre often captures much faster through its hydrogen-like states.", "direct_multiphonon_cross_section_at_300_K_cm²": {"HSE06": 9.1e-22, "DD-r²SCAN": 4.3e-24, "HISS": 4.2e-23, "r²SCAN": 2.2e-21}, "its_range_among_the_hybrids_in_decades": 2.3, "in_HSE06": {"coupling_eV_per_u½Å": 0.013, "coupling_taken_at": "Cl_C–v_C(+2)", "Sommerfeld_factor_at_300_K": 28.0, "coefficient_at_300_K_cm³_per_s": 1.8e-14, "cross_section_cm²": {"150 K": 1.9e-22, "450 K": 6.8e-21}, "its_activation_energy_near_300_K_eV": 0.1}}, "hole_capture": {"reaction": "Cl_C–v_C(+2) + h⁺ → Cl_C–v_C(+3)", "centre": "repulsive", "energy_released_eV": {"HSE06": 0.98, "DD-r²SCAN": 1.05, "HISS": 1.28, "r²SCAN": 0.55}, "barrier_on_the_curves_eV": {"HSE06": 0.09, "r²SCAN": 0.0}, "Marcus's_barrier_eV": {"HSE06": 0.06, "DD-r²SCAN": 0.08, "HISS": 0.14, "r²SCAN": 0.0}, "emitted_light_eV": {"HSE06": 0.4, "DD-r²SCAN": 0.46, "HISS": 0.63}, "its_width_at_0_K_eV": {"HISS": 0.41}, "absorbed_light_that_frees_the_carrier_eV": {"HSE06": 1.61, "DD-r²SCAN": 1.69, "HISS": 1.96, "r²SCAN": 1.14}, "doubts_on_the_cross_section": "A point charge overstates the repulsion of so heavy or weakly screened a carrier.", "direct_multiphonon_cross_section_at_300_K_cm²": {"HSE06": 1.7e-20, "DD-r²SCAN": 9.1e-21, "HISS": 2.2e-21, "r²SCAN": 1.1e-19}, "its_range_among_the_hybrids_in_decades": 0.9, "in_HSE06": {"coupling_eV_per_u½Å": 0.02, "coupling_taken_at": "Cl_C–v_C(+3)", "Sommerfeld_factor_at_300_K": 2.2e-05, "coefficient_at_300_K_cm³_per_s": 1.5e-13, "cross_section_cm²": {"150 K": 4.6e-22, "450 K": 1e-19}, "its_activation_energy_near_300_K_eV": 0.12}}, "agreement_between_methods": {"the_level_lies": {"in the gap's lower half": "HSE06, DD-r²SCAN, HISS and r²SCAN"}, "the_lower_barrier_on_the_curves_is": {"the hole's": "HSE06, DD-r²SCAN, HISS and r²SCAN"}, "the_electron's_capture_is": {"inverted": "HSE06, DD-r²SCAN, HISS and r²SCAN"}, "the_hole's_capture_is": {"inverted": "HSE06, DD-r²SCAN, HISS and r²SCAN"}, "range_of_λ_among_the_hybrids_as_percent_of_its_mean": 10}, "atoms_in_HSE06": {"orbital_that_takes_the_carrier": "By Löwdin's projections at x = 0.5 and one k-point, which can make like atoms differ, it has 25% on Si2 (mostly p), 24% on Si3 (mostly p) and 7% on Si1 (mostly p), and 6% on the half of the atoms that is furthest from the defect.", "bonds_and_near_distances_that_change_most_Å_from_+3_to_+2": ["Si3–Si1 2.949 → 2.628", "Si2–Si1 2.901 → 2.635", "Si1–C2 1.918 → 2.039", "Si1–C1 1.916 → 2.018", "Si4–Si3 3.390 → 3.292", "Si4–Si2 3.337 → 3.262", "Si3–C4 1.853 → 1.901", "Si8–C3 1.931 → 1.884"], "shortest_distances_between_a_vacancy's_neighbours_Å": ["Si–Si 2.33 → 2.30 (3.08 in the perfect crystal)", "Si–Si 2.90 → 2.64 (3.08 in the perfect crystal)", "Si–Si 2.95 → 2.63 (3.08 in the perfect crystal)", "Si–Si 3.17 → 3.19 (3.08 in the perfect crystal)", "Si–Si 3.34 → 3.26 (3.08 in the perfect crystal)", "Si–Si 3.39 → 3.29 (3.08 in the perfect crystal)"], "columns": "atom | place at x = 0, in Å from the defect's middle | move to x = 1, in Å | moments at x = 0 and 1, in μB", "nearest_atoms": ["Cl1 | -1.54 0.00 -0.02 | -0.02 0.01 0.00 | 0.00 0.00", "Si1 | 0.78 -0.97 0.71 | 0.06 0.19 -0.15 | 0.00 0.12", "Si2 | 1.49 1.84 0.65 | -0.02 -0.07 0.08 | 0.00 0.20", "Si3 | 1.49 0.04 -1.96 | -0.03 -0.10 0.07 | 0.00 0.18", "Si4 | 3.11 -1.07 0.80 | 0.01 0.03 -0.02 | 0.00 0.03", "Si5 | -1.56 2.10 0.76 | 0.00 0.01 0.01 | 0.00 0.01", "Si6 | -3.37 -1.04 0.76 | 0.00 0.00 -0.01 | 0.00 0.00", "Si7 | -1.57 0.01 -2.32 | 0.00 0.00 0.00 | 0.00 0.00", "C1 | 0.08 -2.61 0.00 | 0.02 0.04 -0.01 | 0.00 0.05", "C2 | 0.09 -0.85 2.50 | 0.01 0.02 -0.04 | 0.00 0.04", "C3 | 1.55 -1.75 -2.46 | 0.00 -0.05 -0.07 | 0.00 0.05", "C4 | 3.05 0.89 -2.46 | -0.03 -0.03 0.02 | 0.00 0.01", "Si8 | 1.54 -1.76 -4.39 | 0.00 -0.02 -0.02 | 0.00 0.02"]}, "curves_in_HSE06": {"columns": "x | Q in u½Å | the cell's energy in eV above its own minimum, of Cl_C–v_C(+3) | of Cl_C–v_C(+2). Brackets mark a point that the curve leaves out, as one charge's electrons are changing their state there or before it, and a dash one that wasn't obtained.", "points": ["-2.33 | -4.26 | 2.597 | –", "-1.71 | -3.11 | 1.398 | –", "-1.11 | -2.03 | 0.598 | –", "-0.53 | -0.97 | 0.138 | (1.075)", "0.00 | 0.00 | 0.000 | 0.537", "0.25 | 0.46 | 0.031 | 0.312", "0.50 | 0.91 | 0.123 | 0.143", "0.75 | 1.37 | 0.277 | 0.037", "1.00 | 1.82 | 0.493 | 0.000", "1.49 | 2.72 | 1.098 | 0.155", "1.95 | 3.57 | 1.900 | 0.618", "2.41 | 4.40 | 2.950 | 1.421", "2.87 | 5.23 | (4.349) | 2.642"]}, "host_crystal": {"primitive_cell_Å": ["3.0779 0.0000 0.0000", "-1.5390 2.6655 0.0000", "0.0000 0.0000 10.0772"], "supercell_matrix": [[0, 4, 0], [2, -1, -1], [-5, -2, 0]], "nearest_image_Å": 12.3, "means_over_directions_in_r²SCAN": {"optical_permittivity": 6.64, "static_permittivity": 10.0, "mean_longitudinal_optical_phonon_meV": 121}, "masses_of_one_band_and_valley_in_HSE06": {"electron": {"density_of_states": 0.35, "harmonic_mean": 0.34}, "hole": {"density_of_states": 1.6, "harmonic_mean": 0.68}}}, "notes_on_the_results": {"notes_with_values_in_HSE06_unless_they_name_another_method": ["This Cl_C–v_C(+3) lies 0.03 eV above the lowest that was found at that charge, which lies on the hexagonal site of C and the quasi-cubic site of C. The level between the two charges' lowest states, which needs a change of site, is at 1.02 eV from the valence band's edge."]}, "run_times": ["HSE06 relaxation and search for lower electronic states in our DFT code, 3 runs (159 atoms): 24 to 39 s each on one H200.", "HSE06 in our DFT code: both charges' relaxations, the points of both curves, and the searches for lower electronic states (159 atoms): 164 s on one H200.", "HSE06 relaxation of the perfect supercell, and band edges in the primitive cell, in our DFT code (160 atoms): 12 s on one H200.", "HSE06 electron–phonon couplings with the band edges in our DFT code (159 atoms): 88 s on one H200.", "DD-r²SCAN in our DFT code: both charges' relaxations, the points of both curves, and the searches for lower electronic states (159 atoms): 217 s on one H200.", "DD-r²SCAN relaxation of the perfect supercell, and band edges in the primitive cell, in our DFT code (160 atoms): 15 s on one H100.", "HISS in our DFT code: both charges' relaxations, the points of both curves, and the searches for lower electronic states (159 atoms): 202 s on one H200.", "HISS relaxation of the perfect supercell, and band edges in the primitive cell, in our DFT code (160 atoms): 33 s on one H200.", "r²SCAN in our DFT code: both charges' relaxations, the points of both curves, and the searches for lower electronic states (159 atoms): 531 s on 32 vCPUs (AMD EPYC).", "r²SCAN relaxation of the perfect supercell, and band edges in the primitive cell, in our DFT code (160 atoms): 17 s on 32 vCPUs (AMD EPYC)."]}